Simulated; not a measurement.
{"formula": "AuScSnS3", "space_group": "Pnma", "property": "spin–orbit splittings at the band edges", "method": {"name": "r²SCAN with spin–orbit coupling", "program": "dft", "known_error": "In our tests on 11 semiconductors with no atom heavier than tellurium, r²SCAN's split-off energies were typically 5% under the measured ones (in Carrier and Wei, arXiv:cond-mat/0403409), while its gaps are usually too narrow, and its spin splittings have had only one test against measurement (Sakano et al., arXiv:1205.3005)."}, "notes": ["The bands, and so the gap, were made self-consistent with spin–orbit coupling, with no atom moved.", "The crystal has an inversion, which with time reversal keeps every level twofold, so no band's spins are split.", "Coordinates of k are in the reciprocal axes of the conventional cell."], "caution": "The crystal's structure or ground state is in some doubt; see the notes after the results.", "structure": {"cell": {"a": 9.774, "b": 3.814, "c": 14.372}, "sites": [["Au", "4c", 0.1848, 0.25, 0.145], ["Sc", "4c", 0.1549, 0.25, 0.4577], ["Sn", "4c", 0.0329, 0.25, 0.7997], ["S", "4c", 0.0055, 0.25, 0.606], ["S", "4c", 0.1716, 0.25, 0.9852], ["S", "4c", 0.2785, 0.25, 0.2929]], "relaxed_in": "r²SCAN", "starting_structure": "a calculated one from the Open Quantum Materials Database"}, "values": {"r²SCAN_gap_without_the_coupling_eV": 0.34, "r²SCAN_gap_with_the_coupling_eV": 0.31, "valence_top_at": "near k = (0.12, 0, 0)", "conduction_bottom_at": "near k = (0, 0.45, 0)", "valence_spin_splitting_meV": 0, "valence_spin_splitting_coefficient_α_eV_Å": 0, "conduction_spin_splitting_meV": 0, "conduction_spin_splitting_coefficient_α_eV_Å": 0}, "ground_state": {"method": "r²SCAN", "program": "dft", "energy_above_hull_meV_per_atom": 31, "magnetic_order": "none"}, "notes_on_the_results": {"notes": ["Without the coupling, neither edge is a threefold level that lies clear of the other bands, so no split-off energy is given.", "The remaining notes are on the crystal's structure and ground state.", "In r²SCAN, a gap as narrow as this crystal's is often half the real one, or less."]}, "run_times": {"this_property": ["r²SCAN+SOC single point with band energies (24 atoms, 36 k-points, with a search for the band edges over many further k-points): 43 s on 16 vCPUs (Intel Xeon)."]}}